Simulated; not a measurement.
{"formula": "Zr4InSnC2", "space_group": "P-6m2", "property": "phonon-limited electrical resistivity", "method": {"name": "Harmonic phonons and their coupling to the electrons by linear response in r²SCAN, without spin–orbit coupling, and then the Boltzmann equation, whose result our own script scales to the converged plasma energy", "program": "dft", "known_error": "In our tests it gave 0.35 to 1.6 times the measured resistivities of 37 compounds, and typically 0.85 times."}, "notes": ["The mesh of phonons stands for a supercell 13 Å wide. The electrons' smearing of 0.4 eV, with which the phonons were calculated, can hide a weak charge-density wave. For the sums over the Fermi surface, the phonons and their coupling were interpolated onto a much denser mesh.", "The resistivity that is given without an axis is the inverse of the conductivity's mean over directions, the mean free path is a mean too, and the plasma energy a root mean square.", "The wire is a square one along the best of three directions at right angles, whose walls scatter every electron diffusely. Wires in other directions may differ: in our two tests on cubic metals, they gave up to 7% more in NiAl, and about twice as much in ReO₃.", "In our tests on 20 superconductors, λ in r²SCAN was typically 1.5 times the value inferred from experiment."], "values": {"resistivity_300K_microohm_cm": 21, "resistivity_by_axis_300K_microohm_cm": {"a": 16, "c": 44}, "resistivity_rise_300K_percent_per_K": 0.39, "resistivity_77K_microohm_cm": 2.9, "resistivity_of_8nm_wire_along_best_of_three_axes_300K_microohm_cm": 28, "current_weighted_mean_free_path_300K_nm": 9.8, "drude_lifetime_300K_fs": 16, "electronic_thermal_conductivity_by_wiedemann_franz_300K_W_per_m_K": 35, "plasma_energy_eV": 3.9, "plasma_energy_by_axis_eV": {"a": 4.3, "c": 2.7}, "root_mean_square_fermi_speed_1e6_m_per_s": 0.58, "states_of_both_spins_at_fermi_level_per_eV_per_atom": 0.31, "electron_phonon_coupling_lambda": 0.28, "transport_electron_phonon_coupling": 0.3, "phonon_energy_below_which_half_of_the_transport_coupling_lies_meV": 21, "phonon_energy_below_which_half_of_the_resistivity_at_77K_lies_meV": 12}, "structure": {"cell": {"a": 3.374, "c": 14.809}, "sites": [["Zr", "2g", 0, 0, 0.3365], ["Zr", "2h", "1/3", "2/3", 0.1693], ["In", "1a", 0, 0, 0], ["Sn", "1d", "1/3", "2/3", 0.5], ["C", "2i", "2/3", "1/3", 0.252]], "relaxed_in": "r²SCAN", "starting_structure": "a calculated one from the Open Quantum Materials Database"}, "ground_state": {"method": "r²SCAN", "program": "dft", "energy_above_hull_meV_per_atom": 0, "magnetic_order": "none"}, "notes_on_the_results": {"notes": ["In μΩ cm, the resistivity is 1207 times the transport coupling, λ_tr, over the square of the plasma energy in eV, times 0.91 for how fully 300 K excites the phonons, and times 0.96 for the rest: the current favours the states that scatter least, and the bands change within kT of the Fermi level. The rise with temperature and the value at 77 K are by Ziman's formula, which at 77 K lay 10 to 80% above the full Boltzmann equation in our tests.", "The mean free path isn't scaled to the converged plasma energy, and its convergence with the mesh for the Fermi surface wasn't checked. With an eighth of the points on the mesh for the Fermi surface, the resistivity comes out within 1%, and changes by up to 2% along single directions, and the wire's differs by under 1%. The full mesh's density of states is within 3% of the converged one. The phonons' own mesh wasn't refined. At q = (0, 0, 0.5) and q = (0.5, 0, 0.5) in the reciprocal axes of the cell that is given, where a distortion would double the primitive cell, the phonons are merely interpolated, so an instability there could be missed."]}, "run_times": {"this_property": ["r²SCAN single point, 2 runs (8 atoms): 9 s (98 k-points) and 26 s (900 k-points) on 4 vCPUs (Intel Xeon).", "r²SCAN relaxation (8 atoms, 363 k-points, 3 steps): 21 s on 4 vCPUs (Intel Xeon).", "r²SCAN DFPT electron–phonon coupling with its ground state, Boltzmann resistivity and Eliashberg equations (8 atoms, 128 k-points, 16-point q-mesh, 3,456-point fine k- and q-mesh): 20 min on 16 vCPUs (Intel Xeon).", "Together these used 5.5 vCPU-hours."]}}